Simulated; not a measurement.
{"formula": "LaGaOS2", "space_group": "Pbcm", "property": "band gap", "method": {"name": "HSE06, without phonons or spin–orbit coupling, but for the values that name the coupling", "program": "dft", "known_error": "In our tests on 150 semiconductors to which it gave 1 to 4 eV, HSE06 missed the measured gap by 0.3 eV on average, and was up to about 1 eV too narrow in ionic ones."}, "notes": ["Coordinates of k are in the reciprocal axes of the conventional cell.", "The remaining notes are on the crystal's structure and ground state.", "A real form can lie above another if it is made at high pressure or temperature. DFT can also misrank two forms, as r²SCAN puts rutile above anatase, and hcp Co above bcc."], "values": {"band_gap_eV": 3.04, "gap_type": "indirect", "valence_top_at": "zone-boundary point k = (0.5, 0, 0)", "conduction_bottom_at": "Γ", "least_direct_gap_eV": 3.08, "least_direct_gap_at": "Γ", "band_gap_with_spin_orbit_eV": 3.04}, "measured": ["Measured: band gap 3.0 eV (diffuse reflectance)."], "structure": {"cell": {"a": 5.79, "b": 11.511, "c": 5.574}, "sites": [["La", "4d", 0.1502, 0.1075, 0.25], ["Ga", "4d", 0.4814, 0.8352, 0.25], ["O", "4c", 0.376, 0.25, 0], ["S", "4d", 0.0998, 0.8452, 0.25], ["S", "4d", 0.3427, 0.5096, 0.25]], "relaxed_in": "r²SCAN", "starting_structure": "a calculated one from the Materials Project"}, "ground_state": {"method": "r²SCAN", "program": "dft", "energy_above_hull_meV_per_atom": 13, "band_gap_eV": 2.33, "magnetic_order": "none"}, "notes_on_the_results": {"notes": ["Spin–orbit coupling doesn't change the gap in r²SCAN on this structure, and so is taken not to change HSE06's.", "The remaining notes are on the crystal's structure and ground state.", "The crystal lies 13 meV per atom above another structure of this formula, one built by analogy with a form of LaGaOSe₂, in space group Pca2_1."]}, "run_times": {"this_property": ["HSE06 single point with band energies (20 atoms, 24 k-points, bands at 3 k-points): 4.5 min on 16 vCPUs (Intel Xeon).", "r²SCAN+SOC single point with band energies (20 atoms, 24 k-points, with a search for the band edges): 15 min on 16 vCPUs (AMD EPYC).", "Together these used 5.1 vCPU-hours.", "Of these, the runs added for a study of the band edges with spin–orbit coupling used 3.9 vCPU-hours."]}}